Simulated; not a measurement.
{"formula": "SrLuCuSeS2", "space_group": "Cmcm", "property": "Bader charges", "method": {"name": "r²SCAN, with Bader's analysis of the density", "program": "our DFT code", "known_error": "In our tests on over 100 crystals, our DFT code's and VASP's mean charges of an element differed by 0.01 e in the median, and by about 0.3 e at most, in perchlorates, where our DFT code's match a calculation with all the electrons."}, "notes": ["A Bader charge is not an oxidation state: in a salt it's usually smaller, and in an alloy it also counts how the atoms share the space.", "Our own script averages the atoms' charges, and gives any maximum of the density on a bond between two like atoms of a non-metal or metalloid to those atoms.", "The remaining notes are on the crystal's structure and ground state.", "r²SCAN puts Cu's and Ag's filled d levels too high, so such a compound's gap is typically 0.6 to 1.1 eV too narrow, and can close."], "values": {"mean_charges_e": {"Sr": 1.55, "Lu": 1.95, "Cu": 0.34, "Se": -1.21, "S": -1.31}, "mean_basin_volumes_Å3": {"Sr": 19.0, "Lu": 13.8, "Cu": 13.3, "Se": 29.5, "S": 29.3}}, "structure": {"cell": {"a": 3.928, "b": 13.254, "c": 10.308}, "sites": [["Sr", "4c", 0, 0.238, 0.25], ["Lu", "4a", 0, 0, 0], ["Cu", "4c", 0, 0.5286, 0.25], ["Se", "4c", 0, 0.9164, 0.25], ["S", "8f", 0, 0.3702, 0.5683]], "relaxed_in": "r²SCAN", "starting_structure": "a calculated one from the Open Quantum Materials Database"}, "ground_state": {"method": "r²SCAN", "program": "our DFT code", "energy_above_hull_meV_per_atom": 19, "magnetic_order": "none"}, "run_times": {"this_property": ["Our DFT code, r²SCAN single point with Bader charges (12 atoms, 180 k-points): 48 s on 4 vCPUs (Intel Xeon)."]}}